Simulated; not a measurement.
{"formula": "IrAs2", "space_group": "P2_1/c", "property": "the band gap as a Kohn–Sham gap plus an explicit derivative discontinuity", "method": {"name": "the GLLB-SC potential, starting from the crystal as relaxed in r²SCAN", "program": "GPAW 26.7.0", "run_in": "GLLB-SC", "in_general": "Kuisma and colleagues' potential (2010) models exact exchange, and jumps when an electron is added. It runs self-consistently on the ground state's structure, in any antiferromagnetic order, without spin–orbit coupling. Against measured gaps (Tran and Blaha's list, 2017), at measured cells, ours err by 0.35 eV without bias for 29 common s–p semiconductors. They average 0.8 eV too high for 19 wide-gap insulators, and 0.9 too low for four copper(I) compounds. GPAW gives the levels and the discontinuity, and our own scripts find the band edges. Any check in JDFTx uses pseudopotentials from an atomic solver of our own, since it can't read GPAW's files."}, "values": {"band_gap_in_GLLB-SC_in_eV": 1.06, "excess_of_the_least_direct_gap_over_the_band_gap_in_GLLB-SC_in_eV": 0.16}, "structure": {"cell": {"a": 6.09, "b": 6.097, "c": 6.189, "beta": 112.89}, "sites": [["Ir", "4e", 0.2275, 0.0004, 0.2085], ["As", "4e", 0.1616, 0.1291, 0.8161], ["As", "4e", 0.3456, 0.6256, 0.1265]], "relaxed_in": "r²SCAN", "starting_structure": "a measured one from the Crystallography Open Database"}, "notes_on_the_results": {"notes": ["Band gap in GLLB-SC, by GPAW, on the structure that r²SCAN gave: 1.06 eV, indirect, from a point near k = (0.4, 0.49, −0.56) to Γ. The least direct gap is 1.22 eV, at a point near k = (0.43, 0.48, −0.54). Here k is in the reciprocal axes of the conventional cell.", "The Kohn–Sham levels lie 0.77 eV apart, and the derivative discontinuity raises the empty ones by 0.29 eV.", "Band gap in r²SCAN itself, by our DFT code in the ground state: 0.91 eV, indirect, from the zone-boundary point k = (0.5, 0, 0) to Γ."]}, "run_times": {"this_calculation": ["GPAW, GLLB-SC ground state and band-edge search (12 atoms, 96 k-points): 5.5 min on 16 vCPUs (AMD EPYC)."]}}